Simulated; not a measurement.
{"formula": "Li2NiSiO4", "space_group": "Pc", "property": "effective masses", "method": {"name": "r²SCAN+U without spin–orbit coupling or phonons, as the bare bands' conductivity masses, averaged over each edge's carriers at 300 K", "program": "The DFT code and BoltzTraP2 26.3.1"}, "notes": ["A carrier's mass is the harmonic mean over directions.", "The distance to the next band is the least at one k-point, among the states within 0.1 eV of the edge.", "The moments are held in their order, which a real crystal may have lost at 300 K. Another order, even of nearly the same energy, can halve or double a heavy mass.", "Values are capped at 50 mₑ. A heavier mass is only rough, and the interpolation's noise can make it far too light.", "These masses can depend strongly on the U, and with the same U two codes differed by a quarter in one of our tests. Real carriers in such a crystal may hop as small polarons, which are left out.", "The remaining notes are on the crystal's structure and ground state.", "In our tests on oxides of divalent Mn or Ni, the gap in r²SCAN with a U was mostly too narrow, by up to 1.8 eV.", "r²SCAN+U can choose the wrong magnetic order, or give one to a crystal that really has none."], "caution": "Some of these results are doubtful; see the notes after them.", "values": {"electron_mass_mₑ": 22, "electron_masses_by_direction_mₑ": {"at 13° from the normal to the bc plane": 7.5, "along b": "over 50", "at 13° from c": "over 50"}, "electron_density_of_states_mass_mₑ": 20, "effective_density_of_conduction_states_at_300_K_per_cm3": 2.3e+21, "distance_to_the_next_conduction_band_of_its_spin_eV": 0.0, "hole_mass_mₑ": 9.8, "hole_masses_by_direction_mₑ": {"along b": 8.1, "at 16° from the normal to the bc plane": 8.9, "at 16° from c": 14}, "hole_density_of_states_mass_mₑ": 6.8, "effective_density_of_valence_states_at_300_K_per_cm3": 4.4e+20, "distance_to_the_next_valence_band_of_its_spin_eV": 0.04}, "structure": {"cell": {"a": 4.848, "b": 5.458, "c": 7.814, "beta": 128.07}, "sites": [["Li", "2a", 0, 0.1494, 0], ["Li", "2a", 0.2516, 0.3226, 0.7526], ["Ni", "2a", 0.7428, 0.3392, 0.2387], ["Si", "2a", 0.4898, 0.1711, 0.501], ["O", "2a", 0.1485, 0.1787, 0.497], ["O", "2a", 0.381, 0.3174, 0.2831], ["O", "2a", 0.5956, 0.1129, 0.0014], ["O", "2a", 0.8174, 0.3087, 0.7225]], "relaxed_in": "r²SCAN+U (U = 2.4 eV on Ni)", "starting_structure": "a calculated one from the Materials Project"}, "ground_state": {"method": "r²SCAN+U", "program": "dft", "energy_above_hull_meV_per_atom": 45, "magnetic_order": "antiferromagnetic"}, "notes_on_the_results": {"notes": ["Electrons: 7.51 mₑ at 13° from the normal to the bc plane, 350 along b and 440 at 13° from c, with a harmonic mean of 21.7. Their density-of-states mass, with all bands and valleys, is 20.4 mₑ. At the edge's own wavevector, the next band of its spin lies 0.13 eV higher. Among the states within 0.1 eV of the edge, that vertical distance falls to zero.", "The magnetic cell is twice as large as the crystal's primitive cell. That folds the bands, so the next band can be the same one, brought from another wavevector.", "The remaining notes are on the crystal's structure and ground state.", "Another structure of this formula, one from the Materials Project in space group Pmn2_1, lies 10 meV per atom below the crystal."], "on_the_method": {"known_error": "We have no test on magnets or on bands as narrow as its electrons' and holes', whose masses depend strongly on the functional and the U, and whose real carriers often hop as small polarons."}}, "run_times": {"this_property": ["r²SCAN+U single point with band energies, 6 runs (32 atoms, 5×5×5 k-mesh, spin-polarised): from 48 s (bands at 5 k-points) to 4.9 min (bands at 320 k-points) on 16 vCPUs (Intel Xeon), summing to 17 min.", "BoltzTraP2, band interpolation and Boltzmann transport (32 atoms, 14 bands, 240 irreducible k-points): 9 s on 4 vCPUs (Intel Xeon).", "Together these used 4.7 vCPU-hours."]}}